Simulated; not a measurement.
{"formula": "HfNbMn4", "space_group": "F-43m", "property": "magnetic moments under pressure", "method": {"name": "r²SCAN, from cells of slightly less and more volume with the shape and atoms relaxed, at 0 K", "program": "dft", "known_error": "In our tests of r²SCAN on three strongly magnetic metals, the net moment's fall with pressure was within 12% of the measured one in two of them, but three times too small in YFe₂, and in 29 crystals whose d ln m/d ln V was 1 or more, another meta-GGA found no magnetic order in half, and typically differed by a factor of two in the rest."}, "notes": ["r²SCAN can give V, Cr or Mn moments that are too large, or that the real metal lacks, and may then make it far too soft. In one test, on ten metals in which a third or more of the atoms were of those elements and had at least 1 μB, three bulk moduli were 24 to 43% below the measured ones, and the rest within 18%.", "The values leave out spin–orbit coupling.", "The remaining notes are on the crystal's structure and ground state.", "r²SCAN can give a metal moments that are too large, or that the real one lacks, and can choose the wrong order.", "r²SCAN's large moments on Mn made several metals' volumes over 5% too large in our tests."], "caution": "The crystal's structure or ground state is in some doubt; see the notes after the results.", "structure": {"cell": {"a": 7.193}, "sites": [["Hf", "4a", 0, 0, 0], ["Nb", "4c", 0.25, 0.25, 0.25], ["Mn", "16e", 0.6252, 0.6252, 0.6252]], "relaxed_in": "r²SCAN", "starting_structure": "a calculated one from the Alexandria database"}, "values": {"log_moment_slope_with_log_volume": 1.71, "hydrostatic_bulk_modulus_GPa": 85.8}, "ground_state": {"method": "r²SCAN", "program": "dft", "energy_above_hull_meV_per_atom": 38, "magnetic_order": "antiferromagnetic"}, "notes_on_the_results": {"notes": ["With 2% less and more volume (steps of 0.02 in ln V), and the shape and atoms relaxed, in the same magnetic order, the pressure changes by +1.73 and −1.70 GPa, which is a bulk modulus of 85.8 GPa.", "The integral of the spin density's size, which is 2.43 μB per atom, changes by −3.59% when squeezed and by +3.25% when stretched, so d ln m/d ln V is 1.71.", "The remaining notes are on the crystal's structure and ground state.", "In its magnetic order, a distortion strains the crystal by up to 2.0% and shifts atoms by up to 0.09 Å, which is averaged out in the structure that is given."]}, "run_times": {"this_property": ["r²SCAN relaxation in a fixed cell, 7 runs (12 atoms, 500 k-points, spin-polarised): from 29 s (1 step) to 3.1 min (4 steps) on 16 vCPUs, summing to 13 min."]}}